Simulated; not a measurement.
{"fragment": "cyclo[CH2CH2CH2CHCH]", "formula": "C5H8", "face": "Al₃Ta(110)", "about": "Part of a network of reactions for the thermal atomic layer deposition of Al3Ta on itself. The slab was cut from the crystal at rev-vdW-DF2's lattice (a = 3.846, c = 8.550 Å), and is 8.1 Å thick, with its lowest 57% of atoms held and Al outermost. In rev-vdW-DF2 it had the lowest surface energy of 23 endings of 9 low-index faces that aren't polar, each in its smallest cell, at chemical potentials midway between those of the film's equilibria with its two neighbouring solids. In rev-vdW-DF2's tests of this slab with Cl, CO and an adatom, a finer k-mesh than the energies' moved an energy of adsorption by up to 0.01 eV (0.7%), a wider cell (where the site was the same) by 0.01 eV (0.6%), and more held layers by 0.04 eV (2.3%), where the percentages are of those energies' mean size.", "method": "Plane-wave PAW DFT. rev-vdW-DF2 made the structures and vibrations, from starts that learned potentials proposed, and r²SCAN+rVV10, optB88-vdW and RPBE are single points on those structures. optB88-vdW is close kin to rev-vdW-DF2, so their agreement shows little, and RPBE has no dispersion, so it binds large fragments too weakly. A star marks what is adsorbed. Each fragment is alone in its cell on a clean face, where a film that grows is crowded and rough. Energies are electronic, with no zero-point energy unless they say so. The slab is Al66Ta18, with its lowest 48 atoms held, in a cell of 1.40 nm² by 25 Å, with a dipole correction. Its k-mesh is 2×2 shifted for structures and 3×3 for energies, which are extrapolated from a Gaussian smearing of 0.2 eV. Each energy had a search for lower electronic states. rev-vdW-DF2's also tested for a magnet, and the other methods have spin only where it found one. Free molecules and solids were relaxed in rev-vdW-DF2 too, in cells and meshes of their own, and each method has one cutoff for them and the slab. Atoms count as bonded within 1.22 times the sum of their covalent radii plus 0.1 Å, and hollows of different stacking aren't told apart. Wavenumbers are with the slab held still, so by the reduced mass the stretch of a bond to one of its atoms is too low, by up to about half where that atom is much the lighter.", "search": "The learned potential PET-MAD relaxed 112 starts, which were made by docking it at random sites. It then tried 96 changes to the lowest. Another learned potential relaxed 144 more starts. DFT relaxed 5 of the proposed structures.", "known_errors": ["Against 9 binding energies of H, O and small molecules on Ru, Rh and Ir, derived from measurements, the mean absolute error was 0.33 eV (29% of the mean size) in rev-vdW-DF2, 0.49 (43%) in r²SCAN+rVV10, 0.33 (29%) in optB88-vdW and 0.29 (25%) in RPBE. In rev-vdW-DF2, all of them were too strong. RPBE's error is mostly that of NH₃ and two alkanes, which it binds too weakly or not at all. In rev-vdW-DF2, 7 differences between them of over 0.2 eV (0.61 on average) were 25% off, and 100% had the right sign. So rev-vdW-DF2 missed our pass mark (0.2 eV and 25%, with differences under 50% off and 85% right in sign). Trends between faces are barely tested. No measured case had a halogen, a precursor or a large ligand, or was on Mo or a compound.", "A random 75 early fragments were searched again, about three times as hard and from another seed. In rev-vdW-DF2 that found a state over 0.1 eV lower (3% of a mean formation energy) in 6 of them, by at most 0.8 eV. The larger ones among them had had about 50 to 65 starts on PET-MAD, where later ones have 112."], "adsorption_energy_eV": {"reaction": "cyclo[CH2CH2CH2CHCH](g) → cyclo[CH2CH2CH2CHCH]*", "rev-vdW-DF2": -0.61, "r²SCAN+rVV10": -0.54, "optB88-vdW": -0.69, "RPBE": 0.24, "range": "0.93 eV, 179% of their mean size (0.15 eV without RPBE)", "signs": "differ, but only by RPBE's"}, "formation_energy_eV": {"reaction": "5 CH4(g) → cyclo[CH2CH2CH2CHCH]* + 6 H2(g)", "rev-vdW-DF2": 4.2, "r²SCAN+rVV10": 4.89, "optB88-vdW": 4.11, "RPBE": 5.61, "range": "1.50 eV, 32% of their mean size (0.78 eV without RPBE)", "signs": "agree"}, "desorption": {"about": "Whole, by detailed balance with an ideal gas, assuming that every collision sticks with no barrier, on 15 sites a nm². It may react sooner. The adsorbate's atoms vibrate harmonically on a rigid slab, with imaginary modes and those under 50 cm⁻¹ raised to that, which understates the entropy of what is loosely bound.", "°C": [200, 300, 400], "rev-vdW-DF2_zero_point_change_on_adsorbing_eV": -0.01, "free_energy_of_adsorption_at_10_Pa_eV": {"rev-vdW-DF2": [0.7, 0.97, 1.24], "r²SCAN+rVV10": [0.77, 1.04, 1.31], "optB88-vdW": [0.62, 0.89, 1.16]}, "log10_rate_constant_per_s": {"rev-vdW-DF2": [11.4, 12.5, 13.2], "r²SCAN+rVV10": [12.2, 13.1, 13.7], "optB88-vdW": [10.6, 11.8, 12.6], "range": [1.6, 1.3, 1.1]}, "unbound_at_this_structure_or_too_weakly_bound_for_a_rate_in": ["RPBE"]}, "in_rev-vdW-DF2": {"bonded": "C to 1 Al (×2)", "bonds_to_the_slab_Å": {"C1–Al(s)": [2.03], "C3–Al(s)": [2.03]}, "own_bonds_Å": {"C1–C3": 1.57, "C3–C5": 1.54, "C5–C8": 1.53, "C1–C11": 1.54, "C8–C11": 1.53}, "bader_charge_e": -1.32, "bader_charges_e": {"C1": -0.6, "C3": -0.6, "C5": 0.04, "C8": 0.03, "C11": 0.04}, "work_function_eV": {"clean": 4.01, "with_it": 4.23}, "largest_move_of_a_slab_atom_Å": 0.26, "wavenumbers_cm-1": "45 63 101 155 202 275 395 469 546 637 803 835 841 888 904 948 978 1002 1024 1025 1117 1139 1147 1215 1221 1264 1278 1278 1414 1430 1443 2847 2892 2899 2910 2927 2933 2935 2976", "poses_and_their_eV_above_it_on_the_structures_mesh": [["no bond to the slab", -0.01], ["C to 1 Al (×2)", 0.0], ["C to 1 Al (×2)", 0.04]], "structure_Å": "C1 0.00 0.00 2.19; H2 -0.39 -0.95 2.60; C3 1.57 0.01 2.19; H4 1.97 -0.92 2.61; C5 1.98 1.24 3.03; H6 2.90 1.73 2.68; H7 2.17 0.93 4.08; C8 0.76 2.16 2.99; H9 0.75 2.70 2.02; H10 0.76 2.92 3.79; C11 -0.43 1.21 3.05; H12 -0.59 0.89 4.10; H13 -1.37 1.68 2.72; Al(s) -0.61 0.04 0.25; Al(s) 2.18 0.04 0.25"}, "run_times": ["a search for a fragment's poses with the learned potential PET-MAD (97 atoms): 901 s on 16 vCPUs (Intel Xeon).", "relaxations with a learned potential, and not DFT (97 atoms): 25 s on one shared H100.", "rev-vdW-DF2 relaxation of a slab, 6 runs (84 to 97 atoms): 35 to 824 s each on 16 vCPUs (AMD EPYC, Intel Xeon).", "rev-vdW-DF2 single point on a slab, with a search for lower electronic states, 4 runs (84 to 97 atoms): 18 to 382 s each on 16 vCPUs (AMD EPYC).", "r²SCAN+rVV10 single point on a slab, with a search for lower electronic states, 2 runs (84 to 97 atoms): 126 to 431 s each on 16 vCPUs (AMD EPYC, Intel Xeon).", "optB88-vdW single point on a slab, with a search for lower electronic states, 2 runs (84 to 97 atoms): 29 to 129 s each on 16 vCPUs (AMD EPYC, Intel Xeon).", "RPBE single point on a slab, with a search for lower electronic states, 2 runs (84 to 97 atoms): 28 to 44 s each on 16 vCPUs (AMD EPYC).", "rev-vdW-DF2 force constants of an adsorbate by finite differences in the DFT code, 3 runs (97 atoms): 348 to 612 s each on 16 vCPUs (AMD EPYC, Intel Xeon)."]}